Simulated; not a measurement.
{"formula": "SrNiGe3", "space_group": "I4mm", "property": "dilute substitutional solute", "of": {"solute": "P"}, "method": {"name": "r²SCAN supercell, relaxed in a fixed cell and corrected for its strain", "program": "dft", "known_error": "In pure non-magnetic metals, plain r²SCAN missed 22 measured heats of solution by 0.13 eV on average and up to 0.5, 32 changes of volume by 0.6 Å³ and up to 3.8, with transition metals' the worst, and 18 bindings with a vacancy by 0.07 eV and up to 0.2, and all three heats at saturation were 0.3 to 0.7 eV too high; no compound was checked."}, "notes": ["One atom of P took the place of one of Ge or Ni or Sr in a supercell of 50 atoms that repeats every 9.8 Å, and the atoms were relaxed in the fixed cell. Each of four unlike sites was calculated.", "An element's sites are numbered in the order in which the structure lists them."], "caution": "Some of these results are doubtful; see the notes after them.", "values": {"replaces": "Ge", "site": ["Ge", "2a", 0, 0, 0.586], "heat_of_solution_from_its_element_eV": -0.53, "chemical_potential_of_the_replaced_atom_for_that_heat_from_its_element_eV": -0.12, "heat_of_solution_at_saturation_eV": 0.41, "change_of_volume_Å3_per_solute_atom": -3.9}, "structure": {"cell": {"a": 4.364, "c": 9.976}, "sites": [["Sr", "2a", 0, 0, 0], ["Ni", "2a", 0, 0, 0.3484], ["Ge", "2a", 0, 0, 0.586], ["Ge", "4b", 0, 0.5, 0.249]], "relaxed_in": "r²SCAN", "starting_structure": "a calculated one from the Open Quantum Materials Database"}, "ground_state": {"method": "r²SCAN", "program": "dft", "energy_above_hull_meV_per_atom": 0, "magnetic_order": "none"}, "notes_on_the_results": {"notes": ["Its heat of solution on Ge1 is −0.53 eV, counted from black P (space group Cmce; measured enthalpies usually start from red P or else from white P, which lies higher), so dissolving it gives off heat. That is for the growth of the host that favours the solute most, with a chemical potential, counted from the element at 0 K, of −0.12 eV for Ge, in equilibrium with solid SrNiGe₂ from the Materials Project. The heat would be −0.37 eV on Ge2, 1.26 eV on Ni and 2.05 eV on Sr, in the growth that favours each. So those differences needn't be site preferences. The P prefers the site of Ge1 to that of Ni by 1.91 eV where the host is grown poorest in Ge, the site of Ge1 to that of Ni by 1.67 eV where it is poorest in Ni, and the site of Ge1 to that of Ni by 1.74 eV where it is poorest in Sr. At saturation the heat on Ge1 is 0.41 eV, with chemical potentials, counted from the elements at 0 K, of −0.81 eV for P and 0.00 eV for Ge, in equilibrium with elemental Ge, solid Sr₄GeP₄ from the Materials Project and solid SrNi₅P₃ from the Materials Project. The higher the heat at saturation, the less dissolves.", "With the P on Ge1, relaxing moves the nearest atoms: 1 Ni by 0.08 Å inwards; 4 Ge by 0.02 Å inwards. The P ends 0.04 Å off the site, and as nearest neighbours has 1 Ni at 2.24 Å and 4 Ge at 2.72 Å. By the cell's stress and the host's bulk modulus, each atom of P would shrink the crystal by 3.9 Å³, or 21% of a mean atom's volume. This state has no moments, and no run started with one on the solute.", "On Ge2 the P would change the volume by −3.7 Å³, and has 2 Ni at 2.28 Å and 2 Ge at 2.69 Å. On Ni it would change the volume by +14.3 Å³, and has 5 Ge at 2.58 Å. On Sr it would change the volume by −2.2 Å³, ends 1.39 Å off the site, and has 2 Ni at 2.37 Å and 3 Ge at 2.42 to 2.74 Å.", "No site between the atoms was calculated. Each cell was relaxed again after the P had been pushed 0.3 Å off its place, so that no symmetry could hold it. That lowered the cell's energy by 0.15 eV for the lone P on Sr, and the results above are for that form. A lower form may still have been missed. Zero-point motion and the entropy of vibrations are left out."]}, "run_times": {"this_property": ["Choice of a supercell: 3 s on 16 vCPUs (AMD EPYC).", "r²SCAN single point, 13 runs: from 16 s (5 atoms, 1,500 k-points) to 5.5 min (50 atoms, 150 k-points) on 16 vCPUs, summing to 32 min.", "r²SCAN relaxation in a fixed cell, 13 runs (50 atoms, 18 k-points): from 51 s (4 steps) to 92 s (9 steps) on 16 vCPUs (AMD EPYC), summing to 15 min.", "Together these used 12 vCPU-hours.", "Its runs, timed or not, include those on the perfect crystal, but not any shared ones behind its elements' energies and its competing phases."]}}